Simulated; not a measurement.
{"formula": "SrNiCoF6", "space_group": "P-31c", "property": "relaxed structure and formation energy", "method": {"name": "r²SCAN+U (U = 2.4 eV on Ni and 2.3 eV on Co)", "program": "dft", "known_error": "On oxides and halides with a U in our tests, it missed measured formation enthalpies by 0.03 eV per atom and volumes by 1% on average. Its competing phases and elements may have used any of our builds. Put on one zero, their energies agreed within 0.13 meV per atom in nine of ten, but about one magnetic run in fifty ended in another state."}, "notes": ["A learned potential took the relaxation's first steps, and DFT finished it. No distortion of lower symmetry was looked for, except any that an order of spins or orbitals brings, so the crystal may be unstable against one.", "The hull is built from a list of measured and predicted phases of these elements, in the same method. Most of those were relaxed by a learned potential and then loosely by DFT, which in a few left the potential's cell as it was.", "The energies of the metals with a U, and of O₂, F₂ and Cl₂, each have a shift that is fitted to measured formation enthalpies.", "In our tests on fluorides of Cr and Co, the method favoured the metal's higher valence by about 0.2 eV per metal atom, which bears on the energy above the hull.", "The formation energy is relative to fcc Sr (ferromagnetic in r²SCAN, unlike the real metal; the moments lower that metal by about 8 meV per Sr atom), Ni's fitted energy, Co's fitted energy and F₂'s fitted energy.", "Our list of phases has no other structure of this formula, so none was compared.", "In our tests on five chlorides and bromides, the gap in r²SCAN with a U was up to 1.5 eV too narrow. We have tested no fluoride, whose gap may be several eV too narrow.", "r²SCAN+U can choose the wrong magnetic order, or give one to a crystal that really has none."], "caution": "Some of these results are doubtful; see the notes after them.", "structure": {"cell": {"a": 5.31, "c": 10.403}, "sites": [["Sr", "2b", 0, 0, 0], ["Ni", "2c", "1/3", "2/3", 0.25], ["Co", "2d", "2/3", "1/3", 0.25], ["F", "12i", 0.0049, 0.363, 0.1441]], "relaxed_in": "r²SCAN+U (U = 2.4 eV on Ni and 2.3 eV on Co)", "before_relaxation": {"source": "a calculated one from the Alexandria database", "space_group": "P-31c", "cell": {"a": 5.356, "c": 10.477}, "sites": [["Sr", "2b", 0, 0, 0], ["Ni", "2c", "1/3", "2/3", 0.25], ["Co", "2d", "2/3", "1/3", 0.25], ["F", "12i", 0.0038, 0.3659, 0.1429]]}}, "values": {"formation_energy_eV_per_atom": -2.954, "energy_above_hull_meV_per_atom": 21, "band_gap_eV": 4.08, "gap_is_direct": true, "least_direct_gap_eV": 4.08, "density_g_per_cm3": 4.17, "volume_Å3_per_atom": 14.11, "magnetic_order": "ferromagnetic", "kind_of_order_is_decided_in_this_method": false, "net_moment_μB_per_formula_unit": 5.0, "dimensions_of_bonding": 3, "is_polar": false, "nearest_neighbours_Å": {"Ni–F": 2.01, "Co–F": 2.04, "Sr–F": 2.43}, "neighbours": {"Sr": "6 F at 2.43 Å [SrF₆ octahedron, angles 86 to 94°]", "Ni": "6 F at 2.01 Å [NiF₆ octahedron, angles 83 to 93°]", "Co": "6 F at 2.04 Å [CoF₆ octahedron, angles 81 to 94°]", "F": "1 Ni at 2.01 Å, 1 Co at 2.04 Å (Ni–F–Co 98°) and 1 Sr at 2.43 Å"}, "shortest_distances_of_other_pairs_Å": {"Ni–Co": 3.07}, "lowest_mixture_of_other_formulas": [{"formula": "CoF2", "space_group": "P4_2/mnm", "share_of_atoms": 0.333, "formation_energy_eV_per_atom": -2.363, "structure_is_from": "the Materials Project"}, {"formula": "NiF2", "space_group": "P4_2/mnm", "share_of_atoms": 0.333, "formation_energy_eV_per_atom": -2.309, "structure_is_from": "the Materials Project"}, {"formula": "SrF2", "space_group": "Fm-3m", "share_of_atoms": 0.333, "formation_energy_eV_per_atom": -4.254, "structure_is_from": "the Materials Project"}], "energy_above_that_mixture_meV_per_atom": 21}, "notes_on_the_results": {"notes": ["Through its 6 F, Sr shares corners with 6 Ni and 6 Co. Through its 6 F, Ni shares edges with 3 Co, and corners with 6 Sr. Through its 6 F, Co shares edges with 3 Ni, and corners with 6 Sr.", "The magnetic order is undecided, since the lowest states are too close to rank with confidence.", "Occupations of the d shells' natural orbitals, out of 1 for each spin, with U = 2.3 eV on Co and 2.4 eV on Ni: Ni, majority 1.00 × 5 and minority 1.00 × 3, 0.10 × 2; Co, majority 1.00 × 5 and minority 1.00 × 2, 0.09 × 2, 0.03.", "The electrons with a U may settle in several states, and this is the lowest that a search found in this cell.", "The band gap is direct, at M. Both edges of the gap belong to the minority spin."]}, "run_times": {"relaxation_and_ground_state": ["The learned potential PET-OMat, first guess at the structure, which DFT may not use (18 atoms): 7 s on 4 vCPUs (Intel Xeon).", "r²SCAN+U single point (18 atoms, 48 k-points, spin-polarised): 34 s on 4 vCPUs (AMD EPYC).", "r²SCAN+U search for the lowest filling of the orbitals, 2 runs (18 atoms, 12 k-points, spin-polarised, light settings): 12 to 97 s each on 4 vCPUs (AMD EPYC).", "r²SCAN+U single point, 12 runs: from 10 s (18 atoms, 32 k-points, light settings) to 22 s (36 atoms, 16 k-points, spin-polarised, light settings) on 4 vCPUs (AMD EPYC), summing to 2.9 min.", "r²SCAN+U single point, 9 runs (spin-polarised): from 8 s (36 atoms, 16 k-points, light settings) to 18 s (18 atoms, 196 k-points) on 16 vCPUs (AMD EPYC), summing to 1.9 min.", "r²SCAN+U relaxation (18 atoms, 48 k-points, spin-polarised, 5 steps): 11 s on 16 vCPUs (AMD EPYC).", "r²SCAN+U single point with band energies, 2 runs (18 atoms, 196 k-points, spin-polarised): 17 s (bands at 35 k-points) and 18 s (bands at 38 k-points) on 16 vCPUs (AMD EPYC).", "Together these used 65 vCPU-minutes."]}}